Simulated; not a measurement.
{"formula": "BaMg2Ag2In2", "space_group": "R-3m", "property": "optical response and colour of a metal", "method": {"name": "r²SCAN", "program": "dft", "known_error": "In our tests on 21 metals, its reflectance near 633 nm missed the measured one by 4 percentage points in the median, but by 19 to 28 in copper, TiN and AuAl₂, and in an earlier test by 38 in VN."}, "notes": ["The spectrum is that of independent particles, without local fields or spin–orbit coupling. The free electrons' damping isn't calculated, but taken as 0.1 eV. The transitions between bands are smeared by 0.1 eV, and their lifetimes, which would smooth peaks and dips, are left out.", "A reflectance is a flat surface's at normal incidence, and the colour is that of its mirror reflection in daylight. They and ε are means over polarisations. The film is free-standing and has that mean ε, and the sunlight is AM1.5G. The sphere is far smaller than the wavelength, and a value for a range is a mean over photon energy. The dip is the lowest clear local minimum from 390 to 750 nm, and its place is only rough.", "r²SCAN puts the filled d bands of Ag too high, so any transitions from them begin too low, in a true metal by some tenths of an eV.", "The lowest plasmon is taken as the first energy at which ε₁ rises through zero with an ε₂ under 2, or under 5 if that zero is sharp. The strongest peak of energy loss can lie far higher. Over 8 eV ε₁ often grazes zero, so the plasmon can be many eV wide, and another zero could have counted. Its energy hasn't been tested against measurement."], "structure": {"cell": {"a": 4.722, "c": 28.4}, "sites": [["Ba", "3a", 0, 0, 0], ["Mg", "6c", 0, 0, 0.1407], ["Ag", "6c", 0, 0, 0.448], ["In", "6c", 0, 0, 0.2496]], "relaxed_in": "r²SCAN", "starting_structure": "a calculated one from the Alexandria database"}, "values": {"unscreened_plasma_energy_of_free_electrons_eV": 4.65, "least_unscreened_plasma_energy_over_polarisations_eV": 2.36, "polarisation_of_plasmon_and_onset": "across c", "lowest_plasmon_eV": 9.6, "interband_onset_eV": null, "reflectance_percent": {"450 nm": 52, "550 nm": 48, "633 nm": 47, "650 nm": 50}, "permittivity_at_633_nm": {"ε1": -2.1, "ε2": 10}, "dip_in_reflectance": {"wavelength_nm": 600, "reflectance_percent": 46}, "interband_ε2": {"0.5 eV": 76, "0.75 eV": 43, "1 eV": 28, "1.25 eV": 20, "1.5 eV": 14, "2 eV": 10, "3 eV": 12, "5 eV": 2.6}, "plasmonic_quality_−ε1/ε2_at_633_nm": 0.21, "colour_CIELAB": {"L*": 75, "a*": -1, "b*": -4, "C*": 4}, "sunlight_absorbed_by_an_opaque_piece_percent": 37, "daylight_through_a_10_nm_film_percent": 34, "width_of_hyperbolic_range_eV": 0.0, "absorption_of_a_small_sphere_in_water_um2_per_um3": {"400 to 700 nm": 21, "700 to 1350 nm": 5.9}, "mean_interband_ε2_from_800_to_2500_nm": 33}, "ground_state": {"method": "r²SCAN", "program": "dft", "energy_above_hull_meV_per_atom": 94, "magnetic_order": "none"}, "notes_on_the_results": {"notes": ["The free electrons' plasma energy is 4.65 eV (5.4 across c and 2.4 along c). The plasmon is given for light polarised across c, where the crystal conducts best. With the transitions between bands, the lowest plasmon lies at 9.60 eV, where that polarisation's ε₁ rises through zero and ε₂, with the free electrons' part, is 0.83.", "Up to 8 eV, the mean ε₂ of the transitions between bands has a local peak of 13 at 2.4 eV. For light polarised across c, the ε₂ of the transitions between bands is already over 1 at 0.3 eV, the lowest energy that is looked at, so no onset is given. A clear window, in which it stays under 1 just above the plasmon, is looked for only where the plasmon lies under 5 eV.", "Between 0.5 and 5 eV, a small sphere of it in water absorbs with its most prominent peak at 1.88 eV, where its cross-section for each volume is 21 μm² per μm³ and ε is −3.9 + 8.6i for the polarisation that absorbs most. By 5 eV that cross-section has risen further, to 181. The sphere's plasmon needs ε₁ near −3.5 and a small ε₂.", "From 2.12 eV to 3.22 eV, ε₁ is negative for one polarisation and positive for another, and that is the widest of several such stretches. But to count as hyperbolic it has to be larger in size than ε₂ in both, and no such range is 0.05 eV wide. Within that stretch it comes nearest at 2.82 eV, where ε is −6.0 + 9.5i across c and 6.7 + 11i along c."]}, "run_times": {"this_property": ["r²SCAN single point with independent-particle optics (7 atoms, 392 k-points, 104 bands, k·p interpolation between the k-points): 79 s on 4 vCPUs (Intel Xeon)."]}}